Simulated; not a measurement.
{"formula": "Ni3PdSe8", "space_group": "C2/m", "property": "plasma frequency and Fermi velocity", "method": {"name": "r²SCAN+rVV10", "program": "The DFT code and BoltzTraP2 26.3.1", "known_error": "In our tests on 28 metals, its plasma frequencies missed the measured ones by 13% in the median and were mostly too high, most of all in the magnets Fe and FeSn, at 1.7 and 2.6 times the measured."}, "notes": ["BoltzTraP2 interpolated the bands from 251 irreducible k-points. The sums over the Fermi surface are at 300 K, without spin–orbit coupling. The plasma frequency is Drude's, unscreened. All electrons are taken to have one mean free path λ, which isn't calculated. Correlations that make electrons heavier are left out."], "structure": {"cell": {"a": 12.271, "b": 7.11, "c": 6.733, "beta": 125.56}, "sites": [["Ni", "2a", 0, 0, 0], ["Ni", "4e", 0.25, 0.25, 0], ["Pd", "2b", 0, 0.5, 0], ["Se", "4i", 0.2384, 0, 0.2251], ["Se", "4i", 0.2523, 0, 0.7667], ["Se", "8j", 0.0125, 0.2401, 0.7673]], "relaxed_in": "r²SCAN+rVV10", "starting_structure": "a calculated one from the Alexandria database"}, "values": {"plasma_frequency_eV": 2.85, "rms_fermi_velocity_1e5_m_per_s": 4.43, "resistivity_times_mean_free_path_1e-16_ohm_m2": 27.5, "lowest_plasma_frequency_eV": 2.64, "highest_plasma_frequency_eV": 3.04, "resistivity_times_mean_free_path_along_best_axis_1e-16_ohm_m2": 24.4, "resistivity_times_mean_free_path_along_worst_axis_1e-16_ohm_m2": 30.9}, "ground_state": {"method": "r²SCAN+rVV10", "program": "dft", "energy_above_hull_meV_per_atom": 38, "magnetic_order": "none"}, "notes_on_the_results": {"notes": ["The plasma frequency is 3.04 eV at 4° from c, 2.86 along b and 2.64 at 4° from the normal to the bc plane, with a root mean square of 2.85. On their own k-mesh, these sums have 0.32 states per eV and atom at the Fermi level.", "The resistivity times λ is 24.4 × 10⁻¹⁶ Ω m² at 3° from c, 28.2 along b and 30.9 at 3° from the normal to the bc plane, with a harmonic mean of 27.5."]}, "run_times": {"this_property": ["r²SCAN+rVV10 single point with band energies, 3 runs (12 atoms, 192 k-points): from 15 s (bands at 95 k-points) to 36 s (bands at 320 k-points) on 16 vCPUs, summing to 69 s.", "BoltzTraP2, band interpolation and Boltzmann transport, 2 runs (12 atoms, 7 bands): 4 s (251 irreducible k-points) and 5 s (95 irreducible k-points) on 4 vCPUs (AMD EPYC).", "Together these used 19 vCPU-minutes."]}}